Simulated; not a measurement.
{"property": "capture of carriers at a defect's level", "host": "α-Al₂O₃", "formula": "Al2O3", "space_group": "R-3c", "defect": "C on a site of Al next to a vacancy of Al", "symbol": "C_Al–v_Al", "level": "(-1/-2)", "series": ["Capture at the levels of C_Al–v_Al in α-Al₂O₃", "Capture at the (-1/-2) level of C_Al in α-Al₂O₃, alone and with a neighbouring defect", "Capture at the (-1/-2) level of v_Al in α-Al₂O₃, alone and with a neighbouring defect"], "method": "Every value is calculated by DFT, and not measured, in our plane-wave PAW DFT code. Each is under its method's name: the screened hybrid HSE06; DD-r²SCAN, which is r²SCAN with a share of 1/ε∞ = 0.322 of unscreened exact exchange; the middle-range hybrid HISS; or plain r²SCAN, whose gap is too narrow. The cell has 190 sites, on r²SCAN's lattice, with one mean-value k-point and smooth cutoffs centred on 510 eV (HSE06 and HISS) and 540 eV (DD-r²SCAN and r²SCAN). Each charge's start came from a search of many sites, shapes and spins in r²SCAN and HSE06, on an earlier build. HSE06 relaxed those starts. To find two states that a downhill path joins, one charge's structure is then given the other charge and relaxed. Each method relaxed both states at those spins, and followed each along the line through the minima, with closed shells kept unpolarised. Lower electronic states were searched for at both minima's structures, and not at the other points. The points take a looser SCF tolerance than the default, which moved a test's energy by under 0.2 meV. Where the carrier leaves its orbital on the defect, the difference of the two curves is extended as a straight line. Levels have Kumagai and Oba's correction (Phys. Rev. B 89, 195205), and count from that method's own band edges. The ions beyond the cell are added, as a second vibration that a point charge displaces, to the relaxation energies, Huang–Rhys factors, light, barriers and cross-sections. Cross-sections follow Alkauskas, Yan and Van de Walle (Phys. Rev. B 90, 075202), on each method's anharmonic curves. All take HSE06's electron–phonon coupling with the bands within 26 meV of the edge, uncorrected for the cell's charge, and a point charge's Sommerfeld factor at HSE06's harmonic mean mass. That analysis is by our own code. There is no spin–orbit coupling, dispersion term, vibrational entropy or narrowing of the gap by vibrations.", "lab_check": {"result": "This kind missed most of the marks that were set before it was compared with measurements. Only its levels passed. The figures are HSE06's, mostly for Si, Ge and GaN, and no gate oxide or silicon nitride was checked.", "levels": "Passed in HSE06 and DD-r²SCAN, and missed in the other two. 55 of 57 were found, and missed by 0.13 eV on average (10% of the gap), and by up to 0.67. DD-r²SCAN's missed by 0.13, HISS's by 0.18 and r²SCAN's by 0.28. Differences within a host missed by 0.14 eV, which is 90% of their mean size, though those over 0.2 eV had the right sign in 93% of pairs. The only three in oxides (Ga₂O₃ and ZnO) were all about 0.4 eV too shallow (34 to 71% of their depth). HSE06's gaps of GaN and AlN are 8% too narrow, and the other hybrids' 5 to 16% too wide. Oxides' gaps may be further off.", "relaxation_energies": "Missed. 20 were too large by 0.17 eV on average (53% of the measured mean), as an offset and not a factor, and the other hybrids' were larger still. In GaN about 0.07 eV of that comes from how the measured ones are defined. Changes within a host were good to 28%, and those over 0.1 eV had the right sign in 96% of pairs. Ten phonon energies were 37% too low, largely as they leave out the ions beyond the cell.", "light": "Missed. All 16 energies were too low, by 0.45 eV on average (17%; DD-r²SCAN's missed by 12% and HISS's by 11%) and by up to 1.3 in ZnO, though changes over 0.2 eV within a host all had the right sign. Ten widths in GaN were within 11% on average, but their order was unreliable.", "cross_sections": "Missed badly. 30 of 44 got a value. The 16 that release under three times their relaxation energy were off by a median factor of 10, and by up to 10⁵. The other 14 were off by a median factor of about 6,000, and by up to 10¹⁰ or more, nearly all too low, as were all 7 at attractive centres.", "barriers": "Missed. The cross-sections' own had a value for only 11, which missed by 0.02 eV on average, or as much as their size. Of the 16 classical barriers on the curves, 8 were under 0.1 eV, and the rest were 0.12 to 2.3 eV. So a high barrier or a small cross-section here doesn't show that the real capture is slow."}, "known_error": "A random sample, of 69 levels of 25 defects, was repeated in HSE06 in a cell about twice as large, at one k-point. In gaps over 2 eV the levels moved by 0.3% of the gap on average, the relaxation energies by 1.5% of their mean and the barriers by 5% of theirs. In narrower gaps those were 1.3%, 7% and 27%, the last mostly in a few cases. Cross-sections typically moved under twofold, but at worst by over 10⁵ (in Ge). By the later, fuller set of those repeats, about one in nine distances between the minima, and one in seven Huang–Rhys factors, moved by 10% or more. Searching 26 crossings in all coordinates changed their barriers by about 20% of their mean, and lowered 5 by over 0.1 eV. In a small cell, VASP's HSE06 repeated 172 sums of the two relaxation energies to 0.3% of their mean in the wider gaps, and to 0.5% in the narrower. In one more it ended in another electronic state, and was 55% higher. A barrier that rests on an extended curve is rough. Searching 61 defects again, with three times the random moves, found a lower state at 7 of their 183 stable charges (4%).", "definitions": "Q is the mass-weighted distance along the straight line from the higher charge's minimum (x = 0) to the lower's (x = 1). A charge's relaxation energy is its energy at the other's structure above its own minimum. Its phonon energy is from the cell's curvature along Q about that minimum, and its Huang–Rhys factor counts the phonons in its relaxation. A barrier on the curves is the least classical energy at which the two states meet, with the carrier at its band's edge. Tunnelling or a crossing off the line can make a real activation energy far lower, and a repulsive centre's field adds to it. Marcus's is (released − λ)²/4λ, for the mean relaxation energy λ, where the two are within twofold. A capture is inverted if it releases more than the final charge's relaxation energy. Light's energies are vertical ones, between the level and that band's edge. They're given where they lie in the gap and both charges keep the carrier on the defect, and don't show that it glows. A width is at half height, for a Gaussian. It takes one vibration along the line for all those in the cell, and so is narrower than they would give wherever soft and stiff ones both take part. A cross-section is for direct capture by many phonons alone, into one final structure, and is the coefficient over √(3kT/m), with the density-of-states mass. It leaves out capture through excited or hydrogen-like states, other vibrations, Auger capture and light, so a real one can be far larger. The carrier is taken to be in its band, though many oxides trap holes by themselves. A host's atom between the sites, with an empty site beside it, has sometimes just swung aside by about 1 Å, with its bonds whole. A small v is a vacancy.", "notes_with_values_in_HSE06_unless_they_name_another_method": ["Some of these results are doubtful; see the notes after them."], "band_gap_eV": {"HSE06": 8.11, "DD-r²SCAN": 10.15, "HISS": 9.45, "r²SCAN": 7.15}, "level_above_valence_band_eV": {"HSE06": 1.71, "DD-r²SCAN": 2.79, "HISS": 2.25, "r²SCAN": 1.15}, "distance_between_the_minima_u½Å": {"HSE06": 1.38, "DD-r²SCAN": 1.47, "HISS": 1.48, "r²SCAN": 0.59}, "longest_move_of_an_atom_Å": {"HSE06": 0.15, "DD-r²SCAN": 0.17, "HISS": 0.17, "r²SCAN": 0.03}, "part_of_each_relaxation_energy_from_ions_beyond_the_cell_eV": 0.39, "states": [{"charge": -1, "net_spin_μB": 1, "structure_in_HSE06": "One Al lies between the sites, with 6 O at 1.89 to 1.95 Å. One C lies between the sites, with 3 O at 1.28 to 1.29 Å. A 6-fold site of Al is empty, 1.86 Å from the Al and 5.20 Å from the C. A 6-fold site of Al is empty, 4.64 Å from the Al and 1.30 Å from the C. A 6-fold site of Al is empty, 1.99 Å from the Al and 1.35 Å from the C. Those two atoms are 3.34 Å apart.", "relaxation_energy_eV": {"HSE06": 0.99, "DD-r²SCAN": 1.5, "HISS": 1.49, "r²SCAN": 0.6}, "phonon_energy_meV": {"HSE06": 63, "DD-r²SCAN": 67, "HISS": 67, "r²SCAN": 70}, "Huang_Rhys_factor": {"HSE06": 13.0, "DD-r²SCAN": 20.0, "HISS": 20.0, "r²SCAN": 6.5}}, {"charge": -2, "net_spin_μB": 0, "structure_in_HSE06": "One Al lies between the sites, with 6 O at 1.89 to 1.94 Å. One C lies between the sites, with 3 O at 1.28 Å. A 6-fold site of Al is empty, 1.86 Å from the Al and 5.20 Å from the C. A 6-fold site of Al is empty, 4.64 Å from the Al and 1.30 Å from the C. A 6-fold site of Al is empty, 1.99 Å from the Al and 1.35 Å from the C. Those two atoms are 3.34 Å apart.", "relaxation_energy_eV": {"HSE06": 1.49, "DD-r²SCAN": 1.66, "HISS": 1.67, "r²SCAN": 0.63}, "phonon_energy_meV": {"HSE06": 71, "DD-r²SCAN": 72, "HISS": 72, "r²SCAN": 75}, "Huang_Rhys_factor": {"HSE06": 19.0, "DD-r²SCAN": 21.0, "HISS": 21.0, "r²SCAN": 6.8}}], "electron_capture": {"reaction": "C_Al–v_Al(-1) + e⁻ → C_Al–v_Al(-2)", "centre": "repulsive", "energy_released_eV": {"HSE06": 6.41, "DD-r²SCAN": 7.36, "HISS": 7.2, "r²SCAN": 6.0}, "barrier_rests_on_an_extended_curve_in": "r²SCAN", "barrier_on_the_curves_eV": {"HSE06": "over 2.5", "DD-r²SCAN": "over 2.5", "HISS": "over 2.5", "r²SCAN": "over 2.5"}, "Marcus's_barrier_eV": {"HSE06": "over 2.5", "DD-r²SCAN": "over 2.5", "HISS": "over 2.5", "r²SCAN": "over 2.5"}, "emitted_light_eV": {"HSE06": 4.92, "DD-r²SCAN": 5.7, "HISS": 5.53, "r²SCAN": 5.37}, "its_width_at_0_K_eV": {"HSE06": 0.83, "DD-r²SCAN": 0.85, "HISS": 0.85, "r²SCAN": 0.58}, "absorbed_light_that_frees_the_carrier_eV": {"HSE06": 7.39, "DD-r²SCAN": 8.86, "HISS": 8.68, "r²SCAN": 6.6}, "doubts_on_the_cross_section": "In HSE06 the capture releases over three times its relaxation energy, where one vibration gives far too little, and other routes usually take over.", "direct_multiphonon_cross_section_at_300_K_cm²": {"HSE06": "under 1e-24", "DD-r²SCAN": "under 1e-24", "HISS": "under 1e-24", "r²SCAN": "under 1e-24"}, "in_HSE06": {"coupling_eV_per_u½Å": 0.0071, "coupling_taken_at": "C_Al–v_Al(-1)", "Sommerfeld_factor_at_300_K": 0.011}}, "hole_capture": {"reaction": "C_Al–v_Al(-2) + h⁺ → C_Al–v_Al(-1)", "centre": "attractive", "energy_released_eV": {"HSE06": 1.71, "DD-r²SCAN": 2.79, "HISS": 2.25, "r²SCAN": 1.15}, "barrier_rests_on_an_extended_curve_in": "HSE06, DD-r²SCAN and HISS", "barrier_on_the_curves_eV": {"HISS": 0.09}, "Marcus's_barrier_eV": {"HSE06": 0.04, "DD-r²SCAN": 0.23, "HISS": 0.07, "r²SCAN": 0.12}, "emitted_light_eV": {"HSE06": 0.72, "DD-r²SCAN": 1.29, "HISS": 0.76, "r²SCAN": 0.56}, "its_width_at_0_K_eV": {"DD-r²SCAN": 0.71}, "absorbed_light_that_frees_the_carrier_eV": {"HSE06": 3.2, "DD-r²SCAN": 4.45, "HISS": 3.91, "r²SCAN": 1.78}, "doubts_on_the_cross_section": "An attractive centre often captures much faster through its hydrogen-like states.", "direct_multiphonon_cross_section_at_300_K_cm²": {"HSE06": 4.3e-15, "DD-r²SCAN": 6.7e-17, "HISS": 5.3e-15, "r²SCAN": 9.9e-16}, "its_range_among_the_hybrids_in_decades": 1.9, "in_HSE06": {"coupling_eV_per_u½Å": 0.014, "coupling_taken_at": "C_Al–v_Al(-1)", "Sommerfeld_factor_at_300_K": 31.0, "coefficient_at_300_K_cm³_per_s": 3.4e-08, "cross_section_cm²": {"150 K": 7.8e-15, "450 K": 3.5e-15}, "its_activation_energy_near_300_K_eV": -0.02}}, "agreement_between_methods": {"the_level_lies": {"in the gap's lower half": "HSE06, DD-r²SCAN, HISS and r²SCAN"}, "the_lower_barrier_on_the_curves_is": {"the hole's": "HSE06, DD-r²SCAN, HISS and r²SCAN"}, "the_electron's_capture_is": {"inverted": "HSE06, DD-r²SCAN, HISS and r²SCAN"}, "the_hole's_capture_is": {"inverted": "HSE06, DD-r²SCAN, HISS and r²SCAN"}, "range_of_λ_among_the_hybrids_as_percent_of_its_mean": 24}, "atoms_in_HSE06": {"orbital_that_takes_the_carrier": "By Löwdin's projections at x = 0.5 and one k-point, which can make like atoms differ, it has 62% on O12 (mostly p), 11% on O16 (mostly p) and 5% on O10 (mostly p), and 3% on the half of the atoms that is furthest from the defect.", "bonds_and_near_distances_that_change_most_Å_from_-1_to_-2": ["O18–Al3 1.896 → 2.023", "O12–Al2 1.925 → 1.803", "O12–Al3 1.865 → 1.762", "O16–Al5 1.908 → 1.816", "Al4–O12 1.942 → 1.851", "Al2–O17 1.827 → 1.908", "O12–O1 3.846 → 3.800", "O12–O11 3.190 → 3.147", "O11–O10 3.118 → 3.147"], "shortest_distances_between_a_vacancy's_neighbours_Å": ["O–O 2.22 → 2.22 (2.53 in the perfect crystal)", "O–O 2.22 → 2.22 (2.53 in the perfect crystal)", "O–O 2.22 → 2.22 (2.53 in the perfect crystal)", "O–O 2.66 → 2.68 (2.62 in the perfect crystal)", "O–O 2.67 → 2.68 (2.53 in the perfect crystal)", "O–O 2.68 → 2.68 (2.53 in the perfect crystal)"], "columns": "atom | place at x = 0, in Å from the defect's middle | move to x = 1, in Å | moments at x = 0 and 1, in μB | Bader charges likewise", "nearest_atoms": ["Al1 | 0.00 0.00 1.62 | 0.00 0.00 0.00 | 0.00 0.00 | 2.58 2.58", "C1 | 0.00 0.00 -1.72 | 0.00 0.00 -0.01 | 0.00 0.00 | 2.43 2.43", "O1 | 0.64 -1.10 -1.69 | 0.01 -0.01 -0.01 | 0.00 0.00 | -1.41 -1.42", "O2 | 0.63 1.12 -1.71 | 0.01 -0.01 0.01 | 0.00 0.00 | -1.42 -1.42", "O3 | -1.29 0.00 -1.72 | 0.01 -0.01 0.02 | 0.00 0.00 | -1.42 -1.42", "O4 | 0.93 1.37 2.54 | 0.00 0.00 0.00 | 0.00 0.00 | -1.72 -1.72", "O5 | 0.72 -1.49 2.54 | 0.00 0.00 0.00 | 0.00 0.00 | -1.72 -1.72", "O6 | -1.65 0.12 2.53 | 0.00 0.00 0.00 | 0.00 0.00 | -1.72 -1.72", "O7 | -0.73 1.48 0.60 | 0.00 0.00 0.00 | 0.00 0.00 | -1.72 -1.72", "O8 | 1.65 -0.11 0.60 | 0.00 0.00 0.00 | 0.00 0.00 | -1.72 -1.72", "O9 | -0.92 -1.38 0.60 | 0.00 0.00 0.00 | 0.00 0.00 | -1.72 -1.72", "O10 | 1.79 0.15 -3.90 | 0.03 -0.01 0.00 | 0.02 0.00 | -1.69 -1.70", "O11 | -0.78 -1.62 -3.90 | 0.00 -0.02 0.00 | 0.01 0.00 | -1.69 -1.70", "O12 | -1.03 1.56 -3.91 | 0.00 -0.07 0.00 | 0.72 0.00 | -1.05 -1.70", "O13 | -0.77 1.33 4.91 | 0.01 0.01 0.00 | 0.00 0.00 | -1.71 -1.71", "O14 | -0.78 -1.34 4.91 | 0.00 0.00 0.00 | 0.00 0.00 | -1.71 -1.71", "O15 | 1.55 -0.01 4.92 | 0.00 0.00 -0.01 | 0.00 0.00 | -1.71 -1.71", "Al2 | -2.40 1.40 -2.57 | 0.07 0.03 -0.09 | 0.01 0.00 | 2.59 2.59", "Al3 | 0.07 2.80 -4.77 | -0.08 -0.10 0.08 | 0.01 0.00 | 2.59 2.59", "Al4 | -2.37 1.36 -5.30 | 0.05 0.02 0.07 | 0.01 0.00 | 2.58 2.58", "O16 | -3.07 2.65 -3.85 | -0.10 0.04 0.01 | 0.12 0.00 | -1.64 -1.73", "O17 | -4.00 1.27 -1.70 | 0.03 0.00 -0.01 | 0.00 0.00 | -1.73 -1.72", "O18 | 0.74 4.04 -6.03 | 0.00 -0.02 0.01 | 0.00 0.00 | -1.73 -1.73", "Al5 | -4.77 2.75 -4.73 | 0.00 0.00 0.01 | 0.01 0.00 | 2.59 2.59"]}, "curves_in_HSE06": {"columns": "x | Q in u½Å | the cell's energy in eV above its own minimum, of C_Al–v_Al(-1) | of C_Al–v_Al(-2). Brackets mark a point that the curve leaves out, as one charge's electrons are changing their state there or before it, and a dash one that wasn't obtained.", "points": ["-1.65 | -2.28 | 2.604 | 7.214", "-1.22 | -1.68 | 1.402 | 5.114", "-0.80 | -1.11 | 0.604 | 3.434", "-0.41 | -0.56 | 0.152 | 2.121", "0.00 | 0.00 | 0.000 | 1.092", "0.25 | 0.34 | 0.054 | 0.622", "0.50 | 0.69 | 0.204 | 0.280", "0.75 | 1.03 | 0.411 | 0.071", "1.00 | 1.38 | (0.593) | 0.000", "1.35 | 1.86 | (0.812) | 0.146", "1.71 | 2.36 | – | 0.608", "2.07 | 2.85 | – | 1.409", "2.44 | 3.36 | – | 2.611"]}, "host_crystal": {"primitive_cell_Å": ["-4.7596 0.0000 0.0000", "2.3798 -4.1219 0.0000", "-2.3798 1.3740 4.3321"], "supercell_matrix": [[-2, -3, -1], [0, 2, -1], [3, 0, -1]], "nearest_image_Å": 12.7, "means_over_directions_in_r²SCAN": {"optical_permittivity": 3.1, "static_permittivity": 10.1, "mean_longitudinal_optical_phonon_meV": 108}, "masses_of_one_band_and_valley_in_HSE06": {"electron": {"density_of_states": 0.38, "harmonic_mean": 0.38}, "hole": {"density_of_states": 2.1, "harmonic_mean": 0.9}}}, "notes_on_the_results": {"notes_with_values_in_HSE06_unless_they_name_another_method": ["In C_Al–v_Al(-1), C has left its site.", "In C_Al–v_Al(-2), C has left its site.", "In HSE06 and HISS the carrier changes its orbital on the defect between the minima. The curves keep to one orbital, so barriers beyond that change are less sure.", "In r²SCAN C_Al–v_Al(-1) has a partly filled level, so its values are less sure."]}, "run_times": ["HSE06 relaxation and search for lower electronic states in our DFT code, 3 runs (189 atoms): 19 to 26 s each on one H100.", "HSE06 in our DFT code: both charges' relaxations, the points of both curves, and the searches for lower electronic states (189 atoms): 168 s on one H100.", "HSE06 relaxation of the perfect supercell, and band edges in the primitive cell, in our DFT code (190 atoms): 22 s on one H200.", "HSE06 electron–phonon couplings with the band edges in our DFT code (189 atoms): 134 s on one H100.", "DD-r²SCAN in our DFT code: both charges' relaxations, the points of both curves, and the searches for lower electronic states (189 atoms): 321 s on one H100.", "DD-r²SCAN relaxation of the perfect supercell, and band edges in the primitive cell, in our DFT code (190 atoms): 14 s on one H200.", "HISS in our DFT code: both charges' relaxations, the points of both curves, and the searches for lower electronic states (189 atoms): 228 s on one H100.", "HISS relaxation of the perfect supercell, and band edges in the primitive cell, in our DFT code (190 atoms): 28 s on one H200.", "r²SCAN in our DFT code: both charges' relaxations, the points of both curves, and the searches for lower electronic states (189 atoms): 728 s on 32 vCPUs (Intel Xeon 6975P-C).", "r²SCAN relaxation of the perfect supercell, and band edges in the primitive cell, in our DFT code (190 atoms): 12 s on 32 vCPUs (AMD EPYC)."]}